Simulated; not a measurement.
{"formula": "Ce2UTaN6", "space_group": "P2_1/c", "property": "magnetic ground state among collinear orders", "method": {"name": "r²SCAN", "program": "dft", "known_error": "On compounds of Ce, Yb and the actinides in our tests, it told rightly whether a magnet has a net moment or is an antiferromagnet in 29 of 41, and gave moments to 30 of 43 that have no magnetic order. Its competing phases and elements may have used any of our builds. Put on one zero, their energies agreed within 0.13 meV per atom in nine of ten, but about one magnetic run in fifty ended in another state."}, "notes": ["The moments are spins alone, and a site's is that within a sphere whose radius is about 0.4 of its atom's shortest bond.", "The values with spin–orbit coupling rest on a further run, with no atom moved and the spins started along c. All the others leave it out.", "The polarisation is averaged over about 0.1 eV.", "r²SCAN leaves the 4f electron of trivalent Ce at the Fermi level, which can make an insulator a metal. A partly filled 4f shell has several states in r²SCAN, and a calculation can end in one that is up to 0.1 eV per atom above the lowest.", "In our tests against measurement, r²SCAN bound U₂N₃ too strongly, by 0.12 to 0.15 eV per atom, though it had UN's formation energy right.", "r²SCAN can give a metal moments that are too large, or that the real one lacks, and can choose the wrong order.", "The moment on Ce is the spin alone, without the orbital moment, which opposes the spin and is usually larger."], "caution": "Some of these results are doubtful; see the notes after them.", "values": {"magnetic_order": "ferromagnetic", "kind_of_order_is_decided_in_this_method": true, "net_moment_μB_per_formula_unit": 1.0, "magnetisation_T": 0.085, "site_moments_μB": {"Ce": 0.45, "U": 0.06}, "spin_polarisation_at_fermi_level_percent": 100, "whole_band_gap_of_the_insulating_spin_eV": 1.43, "with_spin_orbit": {"sizes_of_spin_moments_μB": {"Ce": 0.43}, "net_spin_moment_μB_per_formula_unit": 0.96}, "without_it_on_the_same_k_points": {"sizes_of_spin_moments_μB": {"Ce": 0.45}, "net_spin_moment_μB_per_formula_unit": 1.0}, "list_of_orders": [{"order": "parallel spins", "energy_meV_per_magnetic_atom": 0}, {"order": "spins opposed in none of the Ce–Ce pairs at 4.01 Å, half at 4.12 Å, none at 4.16 Å and half at 5.55 Å", "energy_meV_per_magnetic_atom": 5.0}, {"order": "spins opposed in all of the Ce–Ce pairs at 4.01 Å, half at 4.12 Å, none at 4.16 Å and half at 5.55 Å", "energy_meV_per_magnetic_atom": 7.5}, {"order": "spins opposed in none of the Ce–Ce pairs at 4.01 Å, half at 4.12 Å, all at 4.16 Å and half at 5.55 Å", "energy_meV_per_magnetic_atom": 7.6}, {"order": "spins opposed in none of the Ce–Ce pairs at 4.01 Å, all at 4.12 Å, none at 4.16 Å and all at 5.55 Å", "energy_meV_per_magnetic_atom": 10.8}]}, "structure": {"cell": {"a": 5.741, "b": 5.81, "c": 9.984, "beta": 124.95}, "sites": [["Ce", "4e", 0.2589, 0.0433, 0.7497], ["U", "2a", 0, 0, 0], ["Ta", "2d", 0.5, 0, 0.5], ["N", "4e", 0.1495, 0.0311, 0.2562], ["N", "4e", 0.2668, 0.698, 0.0571], ["N", "4e", 0.3561, 0.2024, 0.0544]], "relaxed_in": "r²SCAN", "starting_structure": "a calculated one from the Alexandria database"}, "ground_state": {"method": "r²SCAN", "program": "dft", "energy_above_hull_meV_per_atom": 35}, "notes_on_the_results": {"notes": ["By their coarse meshes of k-points, the list's energies can be several meV off.", "The pairs that N bridges at over 140° are Ce–N–Ce at 5.55 Å (157°).", "This is the lowest state found from 15 collinear starts. The list's distances and energies, per Ce, are from rougher runs with fewer k-points, on the structure relaxed from parallel spins. With the full k-points, and relaxed only where that promised a gain, the best other state lies 5.0 meV per Ce higher. The list leaves out further states, from +8.7 up.", "It is a half-metal, with its gap in the minority spin. DFT can miss strong correlation in the 5f bands of uranium, so the real states at the Fermi level may be quite different."]}}